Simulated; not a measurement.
{"formula": "Sc7Sn3", "space_group": "Immm", "property": "magnetic moments under pressure", "method": {"name": "r²SCAN, from cells of slightly less and more volume with the shape and atoms relaxed, at 0 K", "program": "dft", "known_error": "In our tests of r²SCAN on three strongly magnetic metals, the net moment's fall with pressure was within 12% of the measured one in two of them, but three times too small in YFe₂, and in 29 crystals whose d ln m/d ln V was 1 or more, another meta-GGA found no magnetic order in half, and typically differed by a factor of two in the rest."}, "notes": ["The values leave out spin–orbit coupling.", "The remaining notes are on the crystal's structure and ground state.", "r²SCAN can give a metal moments that are too large, or that the real one lacks, and can choose the wrong order."], "caution": "The crystal's structure or ground state is in some doubt; see the notes after the results.", "structure": {"cell": {"a": 4.865, "b": 6.238, "c": 15.075}, "sites": [["Sc", "2a", 0, 0, 0], ["Sc", "4j", 0.5, 0, 0.3021], ["Sc", "8l", 0, 0.2506, 0.3931], ["Sn", "2d", 0.5, 0, 0.5], ["Sn", "4i", 0, 0, 0.1978]], "relaxed_in": "r²SCAN", "starting_structure": "a calculated one from the Alexandria database"}, "values": {"log_moment_slope_with_log_volume": 0.42, "hydrostatic_bulk_modulus_GPa": 72.3}, "ground_state": {"method": "r²SCAN", "program": "dft", "energy_above_hull_meV_per_atom": 34, "magnetic_order": "ferromagnetic"}, "notes_on_the_results": {"notes": ["With 2% less and more volume (steps of 0.02 in ln V), and the shape and atoms relaxed, in the same magnetic order, the pressure changes by +1.50 and −1.39 GPa, which is a bulk modulus of 72.3 GPa. Each 1% of volume changes a by 0.30%, b by 0.38% and c by 0.33%.", "The integral of the spin density's size, which is 0.67 μB per atom, changes by −0.82% when squeezed and by +0.86% when stretched, so d ln m/d ln V is 0.42. The net moment changes by −0.038 and +0.040 μB per formula unit.", "The remaining notes are on the crystal's structure and ground state.", "The crystal's relaxation moved far from the starting structure.", "The crystal's relaxation began in space group C2/m with 10 atoms in the primitive cell, and ended within 0.03 Å of the higher symmetry of space group Immm."]}, "run_times": {"this_property": ["r²SCAN relaxation in a fixed cell, 7 runs (10 atoms, 384 k-points, spin-polarised): from 26 s to 1.9 min (both of those: 3 steps) on 16 vCPUs, summing to 9.1 min."]}}